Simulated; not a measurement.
{"formula": "Rb2CdCl4", "space_group": "I4/mmm", "property": "Seebeck coefficient against doping and temperature", "of": {"carriers": "electrons"}, "method": {"name": "Boltzmann equation at a constant relaxation time, on HSE06's bands with spin–orbit coupling, as our own script fitted them to its levels and r²SCAN's", "program": "The DFT code and BoltzTraP2 26.3.1", "known_error": "In our only tests with gaps over 1 eV in r²SCAN, on three oxides and TiCoSb, whose gaps reach 2.2 eV, it fell short of all 14 measured coefficients, typically by a third. Our checks add no k-points between the lines that a note describes, so a value can occasionally be off by several times what they show, above all where many bands cross near an edge, as in a supercell."}, "notes": ["Each mass is that of one parabolic band with as many electrons and the same conductivity or Seebeck coefficient.", "The values without an axis are for grains of all orientations side by side.", "While one sign of carrier conducts, the coefficient depends on how the relaxation time changes with energy, and not on its length. The second set of values has scattering in proportion to the density of states, which in doped crystals missed measurements by more, nearly always falling short, and sometimes had the wrong sign.", "The highest power factor is sought among the dopings of 10¹⁷ to 10²¹ per cm³ that give the coefficient the carriers' own sign, and leave the Fermi level within 0.5 eV of the gap.", "Doping only moves the Fermi level in the static crystal's bands, which is crude at 10²¹ per cm³. Phonon drag and polarons are left out, and whether the crystal can be so doped or so heated isn't calculated.", "The remaining notes are on the crystal's structure and ground state.", "The gap of a halide in r²SCAN+rVV10 is typically 25 to 35% too narrow, by our tests."], "caution": "Some of these results are doubtful; see the notes after them.", "structure": {"cell": {"a": 5.17, "c": 16.116}, "sites": [["Rb", "4e", 0, 0, 0.3605], ["Cd", "2a", 0, 0, 0], ["Cl", "4c", 0, 0.5, 0], ["Cl", "4e", 0, 0, 0.1613]], "relaxed_in": "r²SCAN+rVV10", "starting_structure": "a calculated one from the Materials Project"}, "values": {"net_doping_per_cm3": [1e+18, 1e+19, 1e+20, 1e+21], "seebeck_coefficient_microvolt_per_K": {"300 K": [-403, -213, -72, null], "600 K": [-500, -305, -135, null], "900 K": [-559, -363, -180, null]}, "seebeck_coefficient_with_scattering_by_density_of_states_microvolt_per_K": {"300 K": [-355, -168, -37, null], "600 K": [-442, -247, -81, null], "900 K": [-497, -301, -125, null]}, "seebeck_coefficient_by_axis_microvolt_per_K": {"a": {"300 K": [-406, -216, -76, null], "600 K": [-506, -311, -141, null], "900 K": [-567, -371, -188, null]}, "c": {"300 K": [-393, -202, -53, null], "600 K": [-471, -274, -91, null], "900 K": [-510, -312, -119, null]}}, "conductivity_over_relaxation_time_1e18_per_ohm_m_s": {"300 K": [0.058, 0.58, 5.4, null], "600 K": [0.055, 0.55, 5.1, null], "900 K": [0.052, 0.51, 4.9, null]}, "conductivity_over_relaxation_time_by_axis_1e18_per_ohm_m_s": {"a": {"300 K": [0.07, 0.7, 6.8, null], "600 K": [0.069, 0.68, 6.7, null], "900 K": [0.067, 0.67, 6.5, null]}, "c": {"300 K": [0.034, 0.33, 2.5, null], "600 K": [0.028, 0.27, 2.1, null], "900 K": [0.022, 0.21, 1.7, null]}}, "fermi_level_above_the_conduction_band_bottom_eV": {"300 K": [-0.05, 0.01, 0.15, null], "600 K": [-0.17, -0.04, 0.13, null], "900 K": [-0.31, -0.12, 0.09, null]}, "conductivity_mass_in_electron_masses": {"300 K": [0.48, 0.49, 0.53, null], "600 K": [0.51, 0.52, 0.55, null], "900 K": [0.54, 0.55, 0.57, null]}, "seebeck_mass_in_electron_masses": {"300 K": [0.5, 0.5, 0.54, null], "600 K": [0.53, 0.53, 0.56, null], "900 K": [0.56, 0.56, 0.58, null]}, "highest_power_factor_over_relaxation_time_1e10_W_per_m_K2_s": {"300 K": 3.1, "600 K": 9.4, "900 K": 17}, "doping_at_that_power_factor_per_cm3": {"300 K": 3e+19, "600 K": 2e+20, "900 K": 2e+20}, "seebeck_coefficient_at_that_power_factor_microvolt_per_K": {"300 K": -129, "600 K": -111, "900 K": -133}, "gap_of_these_bands_eV": 4.57}, "ground_state": {"method": "r²SCAN+rVV10", "program": "dft", "energy_above_hull_meV_per_atom": 16, "magnetic_order": "none"}, "notes_on_the_results": {"notes": ["The bands are r²SCAN's, corrected by a fit to HSE06's own levels at 47 k-points. Near the edges the fit misses a point that is left out of it by about 2 meV, on average.", "The bands have a gap of 4.57 eV, against a gap of 3.88 eV in r²SCAN with spin–orbit coupling.", "Within 0.3 eV of their bottom, the conduction bands have minima at Γ (one valley).", "The sums count the calculated bands' states within 1.2 eV of the band edges, with BoltzTraP2's limit on the Fermi function's argument (fd._FD_XMAX) set to 60. For the second set, our script finds the mean squared velocity at each energy in bins of 0.005 meV, on up to eight randomly shifted k-meshes.", "BoltzTraP2 interpolated the bands from 387 k-points that symmetry leaves distinct, and misses further points near the edges by about 1 meV. The crystal's lattice planes lie up to 8.1 Å apart, so each k-point near a band edge was put on a line of 16 across the zone, at right angles to those planes. As a check, the sums were repeated with lines of half as many, and with a Fourier series that is smoother from one line to the next, each time with other random shifts. That changes the given tables of Seebeck coefficients and conductivities by 1% or less, with a coefficient's size taken as at least 86 μV/K and at most 500.", "A null Seebeck coefficient at one doping is where the Fermi level would lie over 0.5 eV beyond the gap, which wasn't calculated.", "The remaining notes are on the crystal's structure and ground state.", "Learned potentials relaxed some other structures of this formula and put them higher, and DFT didn't calculate them, so one may still be lower."]}, "run_times": {"this_property": ["r²SCAN single point, 2 runs (7 atoms): 6 s (75 k-points) and 11 s (200 k-points) on 4 vCPUs (AMD EPYC).", "r²SCAN single point with band energies, 2 runs (7 atoms, 75 k-points): 8 s (bands at 14 k-points) and 11 s (bands at 50 k-points) on 4 vCPUs (AMD EPYC).", "r²SCAN+SOC single point with band energies, 3 runs (7 atoms, 75 k-points): from 6 s (bands at 27 k-points) to 23 s (bands at 118 k-points) on 16 vCPUs (AMD EPYC), summing to 36 s.", "r²SCAN+SOC single point with band energies, 2 runs (7 atoms, 75 k-points): 35 s (bands at 6 k-points) and 40 s (bands at 8 k-points) on 4 vCPUs (Intel Xeon).", "Gaussian-process model of a hybrid's correction to the bands, 3 runs: 1 to 2 s each on 4 vCPUs (AMD EPYC), summing to 4 s.", "HSE06+SOC single point with band energies, 2 runs (7 atoms, 32 k-points, light settings): 65 s (bands at 22 k-points) and 65 s (bands at 17 k-points) on 16 vCPUs (AMD EPYC).", "r²SCAN+SOC single point with band energies, 2 runs (7 atoms, 75 k-points, bands at 125 k-points): 34 to 51 s each on 16 vCPUs (Intel Xeon).", "BoltzTraP2, band interpolation and Boltzmann transport, 3 runs (7 atoms, 8 bands): from 12 s (387 irreducible k-points) to 15 s (260 irreducible k-points) on 4 vCPUs (AMD EPYC), summing to 42 s.", "BoltzTraP2, band interpolation and search for valleys (7 atoms, 8 bands, 143 irreducible k-points): 3 s on 4 vCPUs (AMD EPYC).", "Together these used 78 vCPU-minutes."]}}